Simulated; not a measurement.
{"formula": "Pd5Al", "space_group": "P-62m", "property": "plasma frequency and Fermi velocity", "method": {"name": "r²SCAN", "program": "The DFT code and BoltzTraP2 26.3.1", "known_error": "In our tests on 28 metals, its plasma frequencies missed the measured ones by 13% in the median and were mostly too high, most of all in the magnets Fe and FeSn, at 1.7 and 2.6 times the measured."}, "notes": ["BoltzTraP2 interpolated the bands from 440 irreducible k-points. The sums over the Fermi surface are at 300 K, without spin–orbit coupling. The plasma frequency is Drude's, unscreened. All electrons are taken to have one mean free path λ, which isn't calculated. Correlations that make electrons heavier are left out."], "caution": "The crystal's structure or ground state is in some doubt; see the notes after the results.", "structure": {"cell": {"a": 4.76, "c": 4.483}, "sites": [["Pd", "2c", "1/3", "2/3", 0], ["Pd", "3g", 0.3287, 0, 0.5], ["Al", "1a", 0, 0, 0]], "relaxed_in": "r²SCAN", "starting_structure": "a calculated one from the Alexandria database"}, "values": {"plasma_frequency_eV": 4.55, "rms_fermi_velocity_1e5_m_per_s": 4.03, "resistivity_times_mean_free_path_1e-16_ohm_m2": 11.7, "lowest_plasma_frequency_eV": 4.34, "highest_plasma_frequency_eV": 4.65, "resistivity_times_mean_free_path_along_best_axis_1e-16_ohm_m2": 10.5, "resistivity_times_mean_free_path_along_worst_axis_1e-16_ohm_m2": 15.2}, "ground_state": {"method": "r²SCAN", "program": "dft", "energy_above_hull_meV_per_atom": 41, "magnetic_order": "none"}, "notes_on_the_results": {"notes": ["The plasma frequency is 4.65 eV in the ab plane and 4.34 along c, with a root mean square of 4.55. On their own k-mesh, these sums have 0.72 states per eV and atom at the Fermi level.", "The resistivity times λ is 10.5 × 10⁻¹⁶ Ω m² in the ab plane and 15.2 along c, with a harmonic mean of 11.7.", "The remaining notes are on the crystal's structure and ground state.", "The crystal lies 41 meV per atom above another structure of this formula, one from the Materials Project in space group Pnma."]}, "run_times": {"this_property": ["r²SCAN single point with band energies, 4 runs (6 atoms, 576 k-points): from 17 s (bands at 84 k-points) to 25 s (bands at 320 k-points) on 4 vCPUs, summing to 80 s.", "r²SCAN single point with band energies (6 atoms, 576 k-points, bands at 440 k-points): 12 s on 16 vCPUs (Intel Xeon).", "BoltzTraP2, band interpolation and Boltzmann transport, 3 runs (6 atoms): from 12 s (7 bands, 440 irreducible k-points) to 13 s (6 bands, 192 irreducible k-points) on 4 vCPUs (Intel Xeon), summing to 38 s.", "Together these used 11 vCPU-minutes."]}}